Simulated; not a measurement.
{"formula": "BaLaCuTe3", "space_group": "Pnma", "property": "relaxed structure and formation energy", "method": {"name": "r²SCAN+rVV10", "program": "dft", "known_error": "On compounds with a large volume per atom in our tests, it missed measured formation enthalpies by 0.06 eV per atom and volumes by 1.7% on average. Its competing phases and elements may have used one too. Put on one zero, their energies agreed within 0.13 meV per atom in nine of ten, but about one magnetic run in fifty ended in another state."}, "notes": ["A learned potential took the relaxation's first steps, and DFT finished it. No distortion of lower symmetry was looked for, except any that an order of spins or orbitals brings, so the crystal may be unstable against one.", "The values with spin–orbit coupling rest on a further run, with no atom moved. All the others leave it out.", "The hull is built from a list of measured and predicted phases of these elements, in the same method. Most of those were relaxed by a learned potential and then loosely by DFT, which in a few left the potential's cell as it was.", "In our tests the cohesive energies of 22 transition metals missed by 0.4 eV per atom on average, and a compound carries its elements' errors in proportion.", "A label such as Te1 counts that element's sites, in the structure's order.", "The formation energy is relative to bcc Ba, double hcp La, fcc Cu and trigonal Te.", "r²SCAN+rVV10 puts Cu's and Ag's filled d levels too high, so such a compound's gap is typically 0.6 to 1.1 eV too narrow, and can close.", "With spin–orbit coupling a gap in r²SCAN+rVV10 is usually too narrow, so it needn't be nearer the real one than the gap without."], "caution": "Some of these results are doubtful; see the notes after them.", "structure": {"cell": {"a": 11.927, "b": 4.52, "c": 14.762}, "sites": [["Ba", "4c", 0.2247, 0.25, 0.0031], ["La", "4c", 0.4854, 0.25, 0.7601], ["Cu", "4c", 0.2602, 0.25, 0.2835], ["Te", "4c", 0.0912, 0.25, 0.3987], ["Te", "4c", 0.2402, 0.25, 0.6806], ["Te", "4c", 0.4447, 0.25, 0.3844]], "relaxed_in": "r²SCAN+rVV10", "before_relaxation": {"source": "a measured one from the Crystallography Open Database", "space_group": "Pnma", "cell": {"a": 11.786, "b": 4.513, "c": 14.71}, "sites": [["Ba", "4c", 0.2308, 0.25, 0.0018], ["La", "4c", 0.4882, 0.25, 0.757], ["Cu", "4c", 0.2583, 0.25, 0.2825], ["Te", "4c", 0.0838, 0.25, 0.3974], ["Te", "4c", 0.2414, 0.25, 0.6777], ["Te", "4c", 0.4438, 0.25, 0.3874]]}}, "values": {"formation_energy_eV_per_atom": -1.528, "energy_above_hull_meV_per_atom": 0, "cohesive_energy_eV_per_atom": 4.54, "band_gap_eV": 1.0, "gap_is_direct": true, "least_direct_gap_eV": 1.0, "density_g_per_cm3": 6.03, "volume_Å3_per_atom": 33.16, "magnetic_order": "none", "formation_energy_with_spin_orbit_eV_per_atom": -1.521, "band_gap_with_spin_orbit_eV": 0.82, "least_direct_gap_with_spin_orbit_eV": 0.82, "dimensions_of_bonding": 3, "is_polar": false, "nearest_neighbours_Å": {"Cu–Te": 2.64, "La–Te": 3.15, "Ba–Te": 3.49}, "neighbours": {"Ba": "7 Te at 3.49 to 3.73 Å", "La": "6 Te at 3.15 to 3.22 Å [LaTe₆ octahedron, angles 86 to 96°]", "Cu": "4 Te (1 at 2.64, 1 at 2.66 and 2 at 2.72 Å) [CuTe₄ tetrahedron, angles 106 to 112°]", "Te1": "1 Cu at 2.64 Å, 2 La at 3.18 Å and 2 Ba at 3.51 Å", "Te2": "2 Cu at 2.72 Å (112° apart), 2 La at 3.15 and 3.16 Å and 2 Ba at 3.49 Å", "Te3": "1 Cu at 2.66 Å, 2 La at 3.22 Å and 3 Ba (2 at 3.50 and 1 at 3.73 Å)"}, "shortest_distances_of_other_pairs_Å": {"La–Cu": 3.72, "Ba–Cu": 3.96}, "lowest_mixture_of_other_formulas": [{"formula": "LaTe2", "space_group": "P4bm", "share_of_atoms": 0.5, "formation_energy_eV_per_atom": -1.642, "structure_is_from": "the Materials Project"}, {"formula": "BaTe", "space_group": "Fm-3m", "share_of_atoms": 0.333, "formation_energy_eV_per_atom": -2.114, "structure_is_from": "the Materials Project"}, {"formula": "Cu", "share_of_atoms": 0.167}], "energy_above_that_mixture_meV_per_atom": -2}, "measured": ["Measured at an unlisted temperature: a = 11.786 Å, b = 4.513 Å and c = 14.710 Å (Yang and Ibers, Journal of Solid State Chemistry 147, 366, 1999; COD 1522269). The relaxed volume is 1.7% larger. In the measured cell, the relaxed fractional coordinates put every atom within 0.09 Å of its measured place.", "Measured: volume 32.60 Å³/atom (diffraction)."], "notes_on_the_results": {"notes": ["Through its 7 Te, Ba shares faces with 2 Ba, edges with 2 Ba, 4 La and 3 Cu, and corners with 6 La and 3 Cu. Through its 6 Te, La shares edges with 4 Ba, 2 La and 4 Cu, and corners with 6 Ba and 2 La (La–Te–La 142°). Through its 4 Te, Cu shares edges with 3 Ba and 4 La, and corners with 3 Ba and 2 Cu (Cu–Te–Cu 112°).", "Another structure of this formula, one built by analogy with a form of BaPrCuTe₃, in space group Cmcm, lies 1 meV per atom above the crystal, which counts as a tie, and has nearly the same volume.", "The relaxed crystal is itself among the listed phases, one from the Materials Project, and the Materials Project or the COD lists a sample in its space group.", "No moments survive from a start with parallel spins.", "The band gap is direct, at Γ.", "Its band edges weren't searched for again with spin–orbit coupling, so its gap with that may be too wide."]}, "run_times": {"relaxation_and_ground_state": ["r²SCAN+rVV10 single point, 3 runs (24 atoms): from 16 s (60 k-points) to 22 s (12 k-points, spin-polarised) on 16 vCPUs (AMD EPYC), summing to 58 s.", "r²SCAN+rVV10 single point (24 atoms, 20 k-points): 28 s on 4 vCPUs (AMD EPYC).", "r²SCAN+rVV10 relaxation, 2 runs (24 atoms): 17 s (24 k-points, 2 steps) and 28 s (12 k-points, 6 steps) on 16 vCPUs (AMD EPYC).", "r²SCAN+rVV10 single point with band energies, 2 runs (24 atoms, 40 k-points): 16 s (bands at 4 k-points) and 54 s (bands at 70 k-points) on 16 vCPUs (AMD EPYC).", "r²SCAN+rVV10+SOC single point with band energies (24 atoms, 20 k-points, bands at 10 k-points): 56 s on 16 vCPUs (AMD EPYC).", "Together these used 63 vCPU-minutes."]}}